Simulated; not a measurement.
{"formula": "InSiSe3", "space_group": "C2/m", "property": "surface energy and band edges", "of": {"face": "(0 0 1)", "termination": "Se, with Si at 1.30 Å beneath it as cut"}, "method": {"name": "r²SCAN+rVV10 on a slab, with HSE06 for the band edges that are marked so", "program": "dft", "known_error": "In our tests on ten faces, ionisation energies were on average 0.4 eV off in HSE06 and 0.8 in r²SCAN, and up to 1.1 and 1.7 too low (MgO), and seven faces' affinities 0.3 and 0.4 eV off on average, and up to 0.9 and 1.2; the surface energy is untested."}, "notes": ["Layers, chains or molecules can stay where the learned potential left them, with forces under the limit, so the outer atoms' moves are unsure.", "The cut breaks no bond between nearest neighbours.", "The slab is bare and stoichiometric. A learned potential (PET-OMat) chose its cut and starting positions, from which r²SCAN+rVV10 relaxed it, with its middle held. A reconstruction may have been missed."], "caution": "The crystal's structure or ground state is in some doubt; see the notes after the results.", "values": {"surface_energy_J_per_m2": 0.14, "cleavage_energy_meV_per_A2": 17.7, "ionisation_energy_eV": 5.41, "electron_affinity_eV": 4.49, "ionisation_energy_hse06_eV": 5.57, "electron_affinity_hse06_eV": 4.31, "gap_at_face_eV": 0.92, "tensile_surface_stress_averaged_over_directions_N_per_m": 0.1, "outer_atoms_move_out_from_slab_middle_A": {"Se": 0.01}}, "structure": {"cell": {"a": 13.063, "b": 3.724, "c": 10.424, "beta": 91.78}, "sites": [["In", "4i", 0.0912, 0, 0.4362], ["Si", "4i", 0.403, 0, 0.2054], ["Se", "4i", 0.1432, 0, 0.9197], ["Se", "4i", 0.3118, 0, 0.3888], ["Se", "4i", 0.4239, 0, 0.7574]], "relaxed_in": "r²SCAN+rVV10", "starting_structure": "a calculated one from the Alexandria database", "slab": {"atoms": 30, "thickness_A": 31.3, "surface_cell": {"a": 3.72, "b": 6.79, "gamma": 105.9}}}, "ground_state": {"method": "r²SCAN+rVV10", "program": "dft", "energy_above_hull_meV_per_atom": 112, "magnetic_order": "none"}, "notes_on_the_results": {"notes": ["The remaining notes are on the crystal's structure and ground state.", "The crystal lies 112 meV per atom above another structure of this formula, one built by analogy with a form of InSiTe₃, in space group P-31m.", "At its size, the gap in r²SCAN+rVV10 is typically 20 to 40% too narrow, by our tests, and can be under half the real one."]}, "run_times": {"this_property": ["The learned potential PET-OMat, first guess at the structure, which DFT may not use (10 atoms): 9 s on 4 vCPUs (AMD EPYC).", "The learned potential PET-OMat, screening and relaxations of candidate slabs, 3 runs (at most 128 atoms): from 40 s (1 face) to 5.1 min (15 faces) on 16 vCPUs (AMD EPYC), summing to 6.5 min.", "r²SCAN+rVV10 relaxation in a fixed cell, 5 runs (cell with vacuum): from 16 s (20 atoms, 15 k-points, 4 steps) to 46 s (40 atoms, 10 k-points, 9 steps) on 16 vCPUs (AMD EPYC), summing to 2.3 min.", "r²SCAN+rVV10 single point, 3 runs (cell with vacuum): from 16 s (30 atoms, 18 k-points) to 26 s (40 atoms, 12 k-points) on 16 vCPUs (AMD EPYC), summing to 63 s.", "r²SCAN+rVV10 single point, 7 runs: from 14 s (10 atoms, 60 k-points) to 37 s (20 atoms, 12 k-points, cell with vacuum) on 4 vCPUs (AMD EPYC), summing to 2.6 min.", "r²SCAN+rVV10 single point with band energies, 2 runs (cell with vacuum): 33 s (30 atoms, 18 k-points, bands at 32 k-points) and 66 s (40 atoms, 12 k-points, bands at 24 k-points) on 16 vCPUs (AMD EPYC).", "r²SCAN+rVV10 single point with band energies, 2 runs (10 atoms, bands at 1 k-point): 10 s (36 k-points) and 15 s (80 k-points) on 4 vCPUs (AMD EPYC).", "HSE06 single point with band energies (10 atoms, 80 k-points, bands at 4 k-points): 42 s on 16 vCPUs (AMD EPYC).", "HSE06 single point, 2 runs (cell with vacuum): 35 s (20 atoms, 8 k-points) and 38 s (30 atoms, 4 k-points) on 16 vCPUs (AMD EPYC).", "Together these used 3.8 vCPU-hours.", "These runs were for 3 cuts of its faces together."]}}